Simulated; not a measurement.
{"formula": "K2CdF4", "space_group": "Pbam", "property": "electric field gradients and quadrupole couplings", "method": {"name": "r²SCAN", "program": "dft", "known_error": "In our tests on 74 crystals, 83 quadrupole couplings of various elements lay typically 10% from the measured ones, and within 25% four times in five, though small ones can be far off."}, "notes": ["The gradients are for atoms at rest. Vzz is the tensor's principal value of largest size. A coupling is the size of eQVzz/h, for the isotope's tabulated quadrupole moment Q (Stone, IAEA, INDC(NDS)-0833, 2021). A site's number counts its element's sites in the structure's order.", "The remaining notes are on the crystal's structure and ground state.", "The gap of a halide in r²SCAN is typically 25 to 35% too narrow, by our tests."], "caution": "Some of these results are doubtful; see the notes after them.", "structure": {"cell": {"a": 6.393, "b": 10.528, "c": 3.578}, "sites": [["K", "4g", 0.0674, 0.3196, 0], ["Cd", "2b", 0, 0, 0.5], ["F", "4g", 0.2125, 0.0484, 0], ["F", "4h", 0.1367, 0.8108, 0.5]], "relaxed_in": "r²SCAN", "starting_structure": "a guess, made by putting other elements into another crystal's structure, and relaxing or resizing it with learned potentials"}, "values": {"sites": {"K": {"Vzz_1e21_V_per_m2": -1.95, "asymmetry": 0.47, "Vzz_axis": "at 46° to its shortest bond (to F)", "isotope": "39K", "quadrupole_coupling_size_MHz": 2.84, "highest_NQR_line_MHz": 1.47}, "Cd": {"Vzz_1e21_V_per_m2": 8.44, "asymmetry": 0.79}, "F1": {"Vzz_1e21_V_per_m2": 3.91, "asymmetry": 0.99}, "F2": {"Vzz_1e21_V_per_m2": 5.48, "asymmetry": 0.1}}}, "ground_state": {"method": "r²SCAN", "program": "dft", "energy_above_hull_meV_per_atom": 0, "magnetic_order": "none"}, "notes_on_the_results": {"notes": ["Where the asymmetry is near 1, Vzz's sign and axis say little."]}, "run_times": {"this_property": ["r²SCAN single point with electric field gradients (14 atoms, 162 k-points): 18 s on 4 vCPUs (Intel Xeon)."]}}